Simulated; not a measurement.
{"formula": "CoPt2Zn", "space_group": "Pmmm", "property": "electric field gradients and quadrupole couplings", "method": {"name": "r²SCAN", "program": "dft", "known_error": "These runs use the DFT code's usual PAW data, as the ground state did."}, "notes": ["The gradients are for atoms at rest. Vzz is the tensor's principal value of largest size. A coupling is the size of eQVzz/h, for the isotope's tabulated quadrupole moment Q (Stone, IAEA, INDC(NDS)-0833, 2021).", "Spin–orbit coupling is left out, which can move the gradients at and beside Pt. In our tests it moved some heavy elements' by next to nothing, and Bi's in Bi₂Se₃ by over half.", "We haven't compared a gradient at Pt with measurement, so the known error doesn't cover it.", "The gradients are those of the magnetic state, whose order, uneven filling of the orbitals or slight distortion can give a site a gradient or an asymmetry that the structure's symmetry forbids. Where it makes a site's atoms differ, the largest is given. An NQR line leaves out the hyperfine field of that order, which would split it.", "The remaining notes are on the crystal's structure and ground state.", "r²SCAN puts the magnetic metals Cr, Fe and Co too low in energy beside many of their compounds, so one that has been made can seem unstable, most of all where that element is among its competing phases.", "r²SCAN can give a metal moments that are too large, or that the real one lacks, and can choose the wrong order."], "caution": "Some of these results are doubtful; see the notes after them.", "structure": {"cell": {"a": 2.781, "b": 3.573, "c": 5.583}, "sites": [["Co", "1a", 0, 0, 0], ["Pt", "2t", 0.5, 0.5, 0.2473], ["Zn", "1c", 0, 0, 0.5]], "relaxed_in": "r²SCAN", "starting_structure": "a calculated one from the Alexandria database"}, "values": {"sites": {"Co": {"Vzz_1e21_V_per_m2": -4.45, "asymmetry": 0.61, "isotope": "59Co", "quadrupole_coupling_size_MHz": 45.2, "highest_NQR_line_MHz": 9.3}, "Pt": {"Vzz_1e21_V_per_m2": 19.3, "asymmetry": 0.02, "Vzz_axis": "along b"}, "Zn": {"Vzz_1e21_V_per_m2": -2.11, "asymmetry": 0.41, "isotope": "67Zn", "quadrupole_coupling_size_MHz": 6.21, "highest_NQR_line_MHz": 1.81}}}, "ground_state": {"method": "r²SCAN", "program": "dft", "energy_above_hull_meV_per_atom": 21, "magnetic_order": "ferromagnetic"}, "notes_on_the_results": {"notes": ["By Löwdin's projections in the DFT code, Pt's d orbitals hold 9.18 electrons, and dxy + dx²−y² − (dxz + dyz)/2 − dz² is −0.06, with z along the axis of Vzz. These counts move charge from anions to cations, so they compare only between sites with like neighbours, and to about 0.03 electron. A positive imbalance makes Vzz more positive, but uneven p orbitals, which aren't counted, often outweigh it.", "The gradient at Pt is what is left of large parts that cancel.", "At Co and Zn, a coarser mesh of k-points may change the gradient by up to a quarter, or by 0.04 × 10²¹ V/m² where it is small."]}, "run_times": {"this_property": ["r²SCAN single point with electric field gradients (4 atoms, 17,248 k-points, spin-polarised): 68 s on 16 vCPUs (Intel Xeon).", "r²SCAN single point with electric field gradients on a coarser k-mesh as a check (4 atoms, 7,106 k-points, spin-polarised): 38 s on 16 vCPUs (Intel Xeon).", "r²SCAN single point (4 atoms, 3,808 k-points, spin-polarised): 59 s on 16 vCPUs (Intel Xeon).", "Together these used 44 vCPU-minutes."]}}